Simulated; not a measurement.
{"formula": "(O2)FeF6", "space_group": "P-1", "property": "relaxed structure and formation energy", "method": {"name": "r²SCAN+rVV10", "program": "dft", "known_error": "On crystals of molecules or chains in our tests, it missed measured formation enthalpies by 0.07 eV per atom and volumes by 3% on average; but in 131 F-rich crystals, r²SCAN+rVV10, mostly without a U, made every volume smaller than the measured one, by 6% on average. Its competing phases and elements may have used any of our builds. Put on one zero, their energies agreed within 0.13 meV per atom in nine of ten, but about one magnetic run in fifty ended in another state."}, "notes": ["The hull is built from a list of measured and predicted phases of these elements, in the same method. Most of those were relaxed by a learned potential and then loosely by DFT, which in a few left the potential's cell as it was.", "In our tests the cohesive energies of 22 transition metals missed by 0.4 eV per atom on average, and a compound carries its elements' errors in proportion.", "The cohesive energy is relative to free atoms, and not to free molecules.", "A label such as F1 counts that element's sites, in the structure's order.", "Our list of phases has no other structure of this formula, so none was compared.", "Its gap is called direct or indirect in the zone of the magnetic cell, which is twice as large as the crystal's primitive cell and folds its bands.", "Without a U, the gap in r²SCAN+rVV10 of a compound with moments on an open d shell can be several times too narrow.", "r²SCAN+rVV10 can choose the wrong magnetic order, or give one to a crystal that really has none."], "caution": "Some of these results are doubtful; see the notes after them.", "structure": {"cell": {"a": 4.883, "b": 4.933, "c": 4.816, "alpha": 73.91, "beta": 97.71, "gamma": 77.62}, "sites": [["Fe", "1a", 0, 0, 0], ["O", "2i", 0.4841, 0.4155, 0.4443], ["F", "2i", 0.0809, 0.2001, 0.6788], ["F", "2i", 0.3047, 0.0361, 0.2104], ["F", "2i", 0.2091, 0.6743, 0.9726]], "relaxed_in": "r²SCAN+rVV10", "before_relaxation": {"source": "a calculated one, made by putting other elements into a structure from the Materials Project or the Crystallography Open Database and relaxing it with the learned potential PET-OMat", "space_group": "P-1", "cell": {"a": 5.082, "b": 5.119, "c": 5.175, "alpha": 73.16, "beta": 87.1, "gamma": 75.3}, "sites": [["Fe", "1a", 0, 0, 0], ["O", "2i", 0.4933, 0.3928, 0.4843], ["F", "2i", 0.1046, 0.2665, 0.7406], ["F", "2i", 0.2296, 0.0279, 0.2359], ["F", "2i", 0.26, 0.7305, 0.9204]]}}, "values": {"formation_energy_eV_per_atom": -1.414, "energy_above_hull_meV_per_atom": 0, "cohesive_energy_eV_per_atom": 3.19, "band_gap_eV": 1.17, "gap_is_direct": true, "least_direct_gap_eV": 1.17, "density_g_per_cm3": 3.15, "volume_Å3_per_atom": 11.84, "magnetic_order": "antiferromagnetic", "kind_of_order_is_decided_in_this_method": true, "net_moment_μB_per_formula_unit": 0.0, "dimensions_of_bonding": 0, "is_polar": false, "nearest_neighbours_Å": {"O–O": 1.14, "Fe–F": 1.73}, "neighbours": {"Fe": "6 F (2 at 1.73 and 4 at 1.76 Å) [FeF₆ octahedron]", "O": "1 O at 1.14 Å", "F1": "1 Fe at 1.73 Å", "F2": "1 Fe at 1.76 Å", "F3": "1 Fe at 1.76 Å"}, "lowest_mixture_of_other_formulas": [{"formula": "FeF4", "space_group": "P2_1/c", "share_of_atoms": 0.556, "formation_energy_eV_per_atom": -2.22, "structure_is_by_analogy": true}, {"formula": "OF", "space_group": "C2", "share_of_atoms": 0.444, "formation_energy_eV_per_atom": -0.121, "structure_is_from": "Alexandria"}], "energy_above_that_mixture_meV_per_atom": -127}, "notes_on_the_results": {"notes": ["A learned potential took the first steps in at least one of the crystal's relaxations, and DFT finished the one that gave this structure. No distortion of lower symmetry was looked for, except any that an order of spins or orbitals brings, so the crystal may be unstable against one.", "The crystal's relaxation moved far from the starting structure.", "The strongest bonds, judged by their lengths, form separate FeF₆ and O₂ groups, and the shortest contact between those is O–F at 2.30 Å.", "The formation energy is relative to ferromagnetic bcc Fe, O₂ molecules and F₂ molecules."]}, "run_times": {"relaxation_and_ground_state": ["r²SCAN+rVV10 single point, 99 runs: from 4 s (9 atoms, 60 k-points, light settings) to 4.3 min (18 atoms, 192 k-points, spin-polarised) on 4 vCPUs, summing to 42 min.", "r²SCAN+rVV10 single point, 24 runs (spin-polarised, light settings): from 3 s (18 atoms, 30 k-points) to 14 s (9 atoms, 144 k-points) on 16 vCPUs, summing to 3.1 min.", "r²SCAN+rVV10 single point, 8 runs (18 atoms, spin-polarised, light settings): from 3 s (100 k-points) to 4 s (72 k-points) on one H100 GPU, summing to 23 s.", "r²SCAN+rVV10 relaxation, 10 runs (spin-polarised): from 12 s (9 atoms, 96 k-points, 2 steps) to 3.5 min (18 atoms, 60 k-points, 11 steps) on 4 vCPUs, summing to 16 min.", "r²SCAN+rVV10 relaxation, 13 runs (spin-polarised): from 12 s (9 atoms, 384 k-points, 2 steps) to 2.2 min (18 atoms, 192 k-points, 2 steps) on 16 vCPUs, summing to 9.7 min.", "r²SCAN+rVV10 relaxation, 12 runs (spin-polarised): from 3 s (9 atoms, 96 k-points, 2 steps) to 6 s (9 atoms, 96 k-points, 13 steps) on one H100 GPU, summing to 48 s.", "r²SCAN+rVV10 single point with band energies (18 atoms, 192 k-points, bands at 179 k-points, spin-polarised): 38 s on 16 vCPUs (Intel Xeon).", "r²SCAN+rVV10 single point with band energies (18 atoms, 192 k-points, bands at 52 k-points, spin-polarised): 48 s on 4 vCPUs (Intel Xeon).", "Together these used 7.5 vCPU-hours and 71 s of an H100."]}}